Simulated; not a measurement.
{"formula": "Sr3Ir2Ga9", "space_group": "Immm", "property": "electric field gradients and quadrupole couplings", "method": {"name": "r²SCAN", "program": "dft", "known_error": "These runs use's own PAW data, which differ from the ground state's."}, "notes": ["The gradients are for atoms at rest. Vzz is the tensor's principal value of largest size. A coupling is the size of eQVzz/h, for the isotope's tabulated quadrupole moment Q (Stone, IAEA, INDC(NDS)-0833, 2021). A site's number counts its element's sites in the structure's order.", "Spin–orbit coupling is left out, which can move the gradients at and beside Ir. In our tests it moved some heavy elements' by next to nothing, and Bi's in Bi₂Se₃ by over half."], "values": {"sites": {"Sr1": {"Vzz_1e21_V_per_m2": -6.2, "asymmetry": 0.66, "isotope": "87Sr", "quadrupole_coupling_size_MHz": 45.7, "highest_NQR_line_MHz": 7.35}, "Sr2": {"Vzz_1e21_V_per_m2": -0.98, "asymmetry": 0.49, "isotope": "87Sr", "quadrupole_coupling_size_MHz": 7.26, "highest_NQR_line_MHz": 1.19}, "Ir": {"Vzz_1e21_V_per_m2": 18.5, "asymmetry": 0.31, "Vzz_axis": "along b", "isotope": "191Ir", "quadrupole_coupling_size_MHz": 366, "highest_NQR_line_MHz": 186}, "Ga1": {"Vzz_1e21_V_per_m2": -9.58, "asymmetry": 0.62, "isotope": "69Ga", "quadrupole_coupling_size_MHz": 39.6, "highest_NQR_line_MHz": 21.1}, "Ga2": {"Vzz_1e21_V_per_m2": -6.88, "asymmetry": 0.59, "isotope": "69Ga", "quadrupole_coupling_size_MHz": 28.4, "highest_NQR_line_MHz": 15.0}, "Ga3": {"Vzz_1e21_V_per_m2": -11.3, "asymmetry": 0.29, "isotope": "69Ga", "quadrupole_coupling_size_MHz": 46.5, "highest_NQR_line_MHz": 23.6}}}, "structure": {"cell": {"a": 4.311, "b": 10.441, "c": 12.706}, "sites": [["Sr", "2a", 0, 0, 0], ["Sr", "4i", 0, 0, 0.3181], ["Ir", "4h", 0, 0.2394, 0.5], ["Ga", "2d", 0.5, 0, 0.5], ["Ga", "8l", 0, 0.2859, 0.1145], ["Ga", "8l", 0, 0.3479, 0.3247]], "relaxed_in": "r²SCAN", "starting_structure": "a calculated one from the Alexandria database"}, "ground_state": {"method": "r²SCAN", "program": "dft", "energy_above_hull_meV_per_atom": 91, "magnetic_order": "none"}, "notes_on_the_results": {"notes": ["By Löwdin's projections in the DFT code, Ir's d orbitals hold 8.14 electrons, and dxy + dx²−y² − (dxz + dyz)/2 − dz² is −0.21, with z along the axis of Vzz. These counts move charge from anions to cations, so they compare only between sites with like neighbours, and to about 0.03 electron. A positive imbalance makes Vzz more positive, but uneven p orbitals, which aren't counted, often outweigh it.", "The gradient at Ir is less sure than the known error says.", "At Sr1, Sr2, Ga1, Ga2 and Ga3, a coarser mesh of k-points may change the gradient by up to a quarter, or by 0.04 × 10²¹ V/m² where it is small."]}, "run_times": {"this_property": ["r²SCAN single point with electric field gradients (14 atoms, 648 k-points): 51 s on 4 vCPUs (Intel Xeon).", "r²SCAN single point with electric field gradients on a coarser k-mesh as a check (14 atoms, 324 k-points): 96 s on 4 vCPUs (Intel Xeon).", "r²SCAN single point (14 atoms, 324 k-points): 17 s on 16 vCPUs (AMD EPYC).", "Together these used 14 vCPU-minutes."]}}